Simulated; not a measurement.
{"material": "amorphous SiO₂/largely crystalline HfO₂ with an oxide layer of 75% Ba and 25% Po", "family": "dipole layers between amorphous silica and largely crystalline hafnia", "design": {"dopant": "Ba", "codopant": "Po", "share": 25}, "added_cations_1e14_per_cm2": {"Ba": 5.44, "Po": 1.81}, "method": "Learned potentials made this structure. NEP89 quenched the two films, and PET-MAD relaxed them, and then, with every mass set to 25 u, melted the middle of the stack at 5000 K, held it at 3200 K for 4.5 ps, cooled it to 1400 K in 9 ps and then to 100 K, and relaxed it. r²SCAN at 500 eV (PAW, Γ point, dipole correction) then relaxed it for up to 12 steps, towards 0.12 eV/Å. Atoms tagged 0 stayed where the potentials put them, and those tagged 2 moved as one body. The undoped stacks' and crystalline oxides' values were calculated beforehand in the DFT code, with the same PAW files. A threshold shift is the vacuum step of a blank, which is the same stack with a layer of HfO₂, less this stack's.", "check_against_measurements": "This method missed its check: for six elements, differences between mean shifts were 0.32 V off, where 0.25 was allowed and predicting no change gives 0.44. That supports a large change's direction, and not its size. The other quantities are unchecked. No measured shift was compared for Ba. No measured shift was compared for Po.", "limits": "There is no silicon channel, gate metal or fixed charge, and the layer was put at the interface by hand. The potentials have no explicit long-range electrostatics. PET-MAD's energies favour large dipoles more than r²SCAN's do, so it probably exaggerates differences between layers. The slab's free faces can set its gap. The melt's height is fixed by an assumed volume for each oxide, which the added thickness mostly repeats.", "note": "This is one small glass. Its step scatters from glass to glass by 0.6 to 1.2 V, depending on the layer, so only the mean of many is a prediction. A state's shares are as the DFT code divides it among the atoms, and another division would give other shares.", "zero_of_the_shifts": "The blank only adds HfO₂ to HfO₂, which should shift nothing, yet its vacuum step lies 0.26 ± 0.05 V from that of the stack with no layer, for an unknown cause. So the zero of these shifts is unsure by about that much, and those from the blank were mostly more negative than the measured ones.", "threshold_shift_of_all_cells_V": {"mean": -1.208, "standard_error": 0.083, "cells": 128, "mean_from_the_stack_with_no_layer": -0.944}, "r2SCAN": {"vacuum_step_hafnia_less_silica_eV": -0.711, "slab_gap_eV": 3.651, "highest_filled_state_shares": {"Si": 0.05, "O": 0.94, "Hf": 0.0, "Ba": 0.01, "Po": 0.0}, "lowest_empty_state_shares": {"Si": 0.02, "O": 0.53, "Hf": 0.04, "Ba": 0.07, "Po": 0.34}, "threshold_shift_V": -1.381, "largest_force_left_eV_per_angstrom": 0.116, "dopants": {"Ba": {"effective_coordination_number": 5.65, "oxygen_bond_angstrom": 2.665, "share_of_its_oxygens_on_Si": 0.47, "share_of_its_oxygens_on_Hf": 0.47}, "Po": {"effective_coordination_number": 3.57, "oxygen_bond_angstrom": 2.083, "share_of_its_oxygens_on_Si": 0.44, "share_of_its_oxygens_on_Hf": 0.33}}, "Si_O_Si_bridges": 44, "oxygens_on_one_Si": 8, "O_O_bonds": 0}, "structure_from_the_learned_potentials": {"cell_angstrom": [10.5, 10.5, 30.0], "elements": "Si O Si Si Si O O O O Si O O Si O O O O O Si O O Si O O Si Si O Si O Si O O O O Si O O Si O Si O O O Si Si O Si Si Si O Si O O O Si O O O O O O O O Si O O O O O Si O O O Hf Hf Hf Hf Hf Hf O Hf O Hf O O O O O Hf Hf O O O O Hf O O O Hf O O O O O Hf O O O O Hf Hf Hf Hf O O O O O O O O Hf O Hf O O O Hf O O O O Hf O O O O Hf O Hf O O Hf O Ba O O O Ba O O Ba Ba Po Ba O O Po O Ba O O", "tags": "111101100011101111100011001001100010010001111001001111000110010000110111121221211111212122211222211112121211212212112211112112211122112222221222111111111111111111", "positions_angstrom": [[9.338, 8.346, 11.98], [9.786, 9.814, 12.418], [6.401, 8.095, 11.988], [2.658, 7.887, 9.58], [8.864, 7.868, 6.554], [10.111, 1.988, 12.25], [2.1, 7.554, 11.079], [5.533, 2.681, 6.891], [7.373, 4.471, 6.251], [2.384, 2.802, 9.107], [4.092, 0.913, 13.175], [9.286, 3.847, 10.502], [5.543, 5.254, 11.941], [10.433, 10.126, 8.782], [8.591, 0.853, 14.224], [9.066, 1.345, 10.008], [9.199, 8.248, 10.374], [3.237, 1.638, 9.851], [7.969, 7.531, 9.604], [9.747, 3.645, 5.602], [7.304, 3.575, 8.695], [9.928, 2.061, 5.982], [5.354, 6.909, 12.346], [1.85, 5.458, 12.736], [4.35, 5.27, 9.011], [6.373, 3.944, 7.402], [3.336, 9.385, 9.637], [0.784, 9.171, 7.77], [3.167, 4.187, 8.892], [3.043, 4.676, 13.63], [3.504, 5.54, 14.904], [6.188, 0.344, 5.872], [8.029, 0.079, 7.718], [1.421, 7.861, 8.455], [10.081, 2.421, 10.679], [2.064, 2.247, 7.643], [4.922, 0.519, 8.225], [7.253, 1.836, 14.265], [10.311, 8.581, 6.633], [8.949, 4.845, 6.384], [3.718, 6.763, 9.09], [1.788, 7.874, 13.831], [7.901, 7.916, 12.651], [8.507, 4.532, 9.249], [4.138, 0.316, 9.618], [1.906, 10.106, 7.087], [2.13, 1.106, 6.51], [9.982, 0.678, 13.331], [5.07, 1.144, 6.725], [5.334, 5.141, 7.742], [5.446, 0.503, 12.381], [5.817, 9.42, 12.755], [5.237, 0.389, 10.793], [7.983, 5.936, 9.832], [7.746, 10.481, 6.112], [3.649, 1.097, 5.926], [9.071, 6.394, 5.879], [5.225, 5.071, 10.346], [6.986, 4.873, 12.392], [9.815, 1.931, 7.611], [0.899, 1.515, 5.512], [7.651, 3.295, 14.746], [9.45, 4.824, 7.941], [9.256, 0.728, 8.55], [8.181, 7.773, 8.039], [7.981, 8.925, 5.672], [4.317, 4.449, 12.649], [6.139, 1.178, 15.279], [8.751, 1.072, 5.395], [1.492, 7.041, 12.508], [6.636, 8.13, 10.359], [1.008, 2.78, 10.003], [1.824, 9.006, 20.699], [7.084, 9.16, 24.176], [5.26, 7.559, 18.994], [8.834, 6.576, 23.077], [5.332, 1.324, 23.074], [3.612, 4.942, 20.436], [5.332, 6.574, 23.078], [7.162, 6.206, 18.912], [7.083, 4.945, 20.469], [0.006, 1.007, 18.948], [1.905, 2.295, 19.172], [3.49, 6.221, 18.858], [1.831, 10.455, 24.546], [8.805, 3.78, 20.761], [0.087, 5.168, 22.598], [1.844, 6.326, 20.903], [0.083, 9.163, 24.177], [1.832, 6.574, 23.082], [0.079, 10.417, 22.593], [3.689, 1.025, 19.038], [1.863, 3.818, 20.587], [3.581, 10.412, 22.59], [0.083, 3.911, 24.179], [7.084, 2.438, 22.787], [1.83, 2.761, 24.602], [5.325, 6.295, 20.824], [8.883, 7.572, 19.2], [0.002, 3.498, 18.891], [8.841, 6.313, 20.902], [8.834, 8.012, 24.604], [3.508, 8.749, 18.832], [5.332, 10.453, 24.547], [7.079, 10.11, 20.469], [0.084, 7.693, 22.787], [0.103, 8.797, 18.879], [7.096, 3.49, 18.814], [8.831, 10.454, 24.551], [3.577, 10.103, 20.452], [8.834, 1.325, 23.076], [3.583, 9.161, 24.175], [0.098, 10.151, 20.471], [1.832, 8.014, 24.605], [5.402, 1.056, 20.964], [6.614, 1.562, 12.753], [7.085, 10.411, 22.591], [3.582, 7.687, 22.789], [8.855, 9.033, 20.693], [5.566, 7.548, 17.014], [7.13, 8.735, 18.92], [5.352, 2.311, 19.387], [0.082, 2.445, 22.784], [8.846, 2.336, 19.373], [1.815, 1.035, 20.888], [7.084, 7.687, 22.788], [8.83, 5.203, 24.548], [1.811, 7.575, 19.203], [8.815, 1.07, 20.943], [10.133, 5.583, 15.463], [5.333, 2.761, 24.601], [3.579, 5.16, 22.595], [0.096, 4.907, 20.455], [5.38, 3.76, 20.772], [7.08, 5.161, 22.593], [3.582, 2.438, 22.787], [5.331, 5.202, 24.551], [3.581, 3.909, 24.178], [8.834, 2.762, 24.604], [1.83, 1.326, 23.073], [3.724, 3.526, 18.88], [5.333, 8.012, 24.602], [7.083, 3.909, 24.176], [1.832, 5.204, 24.558], [4.05, 8.032, 14.912], [1.563, 7.522, 16.881], [0.106, 6.241, 18.949], [10.332, 7.118, 12.4], [7.198, 5.261, 16.54], [0.682, 0.569, 14.316], [7.092, 0.974, 18.907], [7.038, 9.663, 16.618], [1.094, 0.035, 16.662], [10.458, 7.531, 15.629], [1.936, 4.725, 16.773], [2.42, 3.263, 14.143], [1.99, 2.238, 17.177], [3.913, 1.767, 15.059], [8.86, 7.637, 16.997], [9.272, 4.578, 13.143], [3.485, 10.473, 15.745], [5.32, 9.034, 20.579]]}, "structure_after_r2SCAN": {"cell_angstrom": [10.5, 10.5, 30.0], "elements": "Si O Si Si Si O O O O Si O O Si O O O O O Si O O Si O O Si Si O Si O Si O O O O Si O O Si O Si O O O Si Si O Si Si Si O Si O O O Si O O O O O O O O Si O O O O O Si O O O Hf Hf Hf Hf Hf Hf O Hf O Hf O O O O O Hf Hf O O O O Hf O O O Hf O O O O O Hf O O O O Hf Hf Hf Hf O O O O O O O O Hf O Hf O O O Hf O O O O Hf O O O O Hf O Hf O O Hf O Ba O O O Ba O O Ba Ba Po Ba O O Po O Ba O O", "tags": "111101100011101111100011001001100010010001111001001111000110010000110111121221211111212122211222211112121211212212112211112112211122112222221222111111111111111111", "positions_angstrom": [[9.402, 8.346, 11.962], [9.832, 9.828, 12.359], [6.458, 8.122, 11.98], [2.677, 7.906, 9.546], [8.864, 7.868, 6.554], [10.133, 1.996, 12.236], [2.119, 7.571, 11.026], [5.533, 2.681, 6.891], [7.373, 4.471, 6.251], [2.384, 2.802, 9.107], [4.182, 1.006, 13.145], [9.293, 3.839, 10.481], [5.612, 5.274, 11.917], [10.433, 10.126, 8.782], [8.649, 0.81, 14.196], [9.06, 1.342, 10.006], [9.268, 8.199, 10.362], [3.231, 1.634, 9.852], [8.006, 7.528, 9.604], [9.747, 3.645, 5.602], [7.304, 3.575, 8.695], [9.928, 2.061, 5.982], [5.417, 6.928, 12.326], [1.938, 5.459, 12.66], [4.35, 5.27, 9.011], [6.373, 3.944, 7.402], [3.353, 9.398, 9.618], [0.784, 9.171, 7.77], [3.167, 4.187, 8.892], [3.126, 4.687, 13.582], [3.596, 5.595, 14.817], [6.188, 0.344, 5.872], [8.029, 0.079, 7.718], [1.421, 7.861, 8.455], [10.084, 2.416, 10.664], [2.064, 2.247, 7.643], [4.922, 0.519, 8.225], [7.366, 1.875, 14.21], [10.311, 8.581, 6.633], [8.949, 4.845, 6.384], [3.718, 6.763, 9.09], [2.002, 7.888, 13.745], [7.965, 7.924, 12.641], [8.504, 4.532, 9.244], [4.157, 0.328, 9.626], [1.906, 10.106, 7.087], [2.13, 1.106, 6.51], [10.033, 0.673, 13.291], [5.07, 1.144, 6.725], [5.334, 5.141, 7.742], [5.504, 0.549, 12.364], [5.893, 9.458, 12.732], [5.277, 0.408, 10.774], [7.992, 5.936, 9.826], [7.746, 10.481, 6.112], [3.649, 1.097, 5.926], [9.071, 6.394, 5.879], [5.247, 5.091, 10.33], [7.072, 4.919, 12.337], [9.815, 1.931, 7.611], [0.899, 1.515, 5.512], [7.885, 3.314, 14.628], [9.45, 4.824, 7.941], [9.256, 0.728, 8.55], [8.181, 7.773, 8.039], [7.981, 8.925, 5.672], [4.415, 4.436, 12.627], [6.272, 1.309, 15.282], [8.751, 1.072, 5.395], [1.603, 7.047, 12.464], [6.696, 8.168, 10.353], [1.008, 2.792, 9.996], [2.336, 9.1, 20.514], [7.605, 9.25, 23.982], [5.766, 7.654, 18.855], [9.355, 6.666, 22.883], [5.852, 1.414, 22.88], [4.121, 5.033, 20.24], [5.852, 6.663, 22.884], [7.666, 6.322, 18.751], [7.598, 5.035, 20.288], [0.518, 1.126, 18.794], [2.459, 2.371, 18.993], [3.983, 6.321, 18.678], [2.351, 10.545, 24.351], [9.323, 3.868, 20.582], [0.608, 5.257, 22.404], [2.344, 6.413, 20.708], [0.604, 9.252, 23.983], [2.352, 6.664, 22.887], [0.6, 10.506, 22.398], [4.218, 1.118, 18.84], [2.372, 3.904, 20.371], [4.101, 10.502, 22.396], [0.604, 4.0, 23.984], [7.604, 2.527, 22.592], [2.351, 2.851, 24.408], [5.834, 6.386, 20.631], [9.37, 7.687, 19.031], [0.503, 3.604, 18.685], [9.36, 6.4, 20.709], [9.355, 8.101, 24.41], [4.016, 8.849, 18.64], [5.852, 10.542, 24.353], [7.584, 10.221, 20.286], [0.604, 7.783, 22.592], [0.6, 8.904, 18.715], [7.613, 3.609, 18.63], [9.351, 10.543, 24.357], [4.089, 10.195, 20.262], [9.354, 1.415, 22.882], [4.104, 9.25, 23.981], [0.599, 10.245, 20.3], [2.353, 8.104, 24.411], [5.926, 1.155, 20.76], [6.718, 1.576, 12.711], [7.605, 10.5, 22.397], [4.102, 7.776, 22.595], [9.354, 9.132, 20.518], [6.053, 7.597, 16.855], [7.61, 8.844, 18.756], [5.878, 2.415, 19.19], [0.603, 2.534, 22.59], [9.352, 2.441, 19.197], [2.347, 1.132, 20.685], [7.604, 7.777, 22.593], [9.35, 5.292, 24.354], [2.317, 7.676, 19.025], [9.322, 1.165, 20.749], [10.402, 5.7, 15.329], [5.853, 2.85, 24.407], [4.1, 5.25, 22.401], [0.6, 5.008, 20.266], [5.893, 3.854, 20.576], [7.601, 5.251, 22.399], [4.102, 2.527, 22.593], [5.851, 5.292, 24.357], [4.102, 3.999, 23.984], [9.355, 2.851, 24.41], [2.35, 1.416, 22.879], [4.241, 3.616, 18.682], [5.854, 8.102, 24.407], [7.604, 3.998, 23.982], [2.353, 5.294, 24.363], [4.223, 8.057, 15.008], [1.954, 7.649, 16.679], [0.608, 6.336, 18.749], [10.432, 7.17, 12.435], [7.569, 5.399, 16.404], [0.738, 0.548, 14.263], [7.62, 1.081, 18.704], [7.427, 9.787, 16.454], [1.336, 0.08, 16.575], [10.818, 7.622, 15.469], [2.07, 4.795, 16.688], [2.511, 3.294, 14.138], [2.503, 2.277, 16.959], [4.021, 1.849, 15.072], [9.296, 7.814, 16.866], [9.401, 4.636, 13.073], [3.66, 10.519, 15.643], [5.82, 9.128, 20.415]]}, "run_times": ["melt and quench of 2 cells with the learned potential PET-MAD, 64 runs (162 atoms): 1,970 to 12,846 s each on 4 vCPUs (AMD EPYC, Intel Xeon).", "r²SCAN relaxation, 128 runs (162 atoms): 371 to 2,532 s each on 16 vCPUs (AMD EPYC, Intel Xeon).", "HSE06 single point, 4 runs (162 atoms): 584 to 1,464 s each on 16 vCPUs (AMD EPYC, Intel Xeon)."]}